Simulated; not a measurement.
{"series": "Ions by the loss of H from GeH2Brₙ, in the gas", "what_changes": "the number of Br ligands, n", "about": "These values are gathered from the members' own records, and the series may have further members that aren't given here. A pair of members is compared in the methods that have both. The methods disagree on it if two put it in opposite orders, each by more than any stated margin, and it's otherwise too close to tell if one is within that margin. Signs are counted likewise. A percentage is null where the mean size is within the margin. Agreement between methods doesn't show that they're right.", "quantities": [{"quantity": "the threshold at 0 K of dissociative attachment, with the electron on what is lost, in eV", "methods_and_checks": ["A threshold is the least energy that an electron has to bring for the parts at rest, with no barrier or resonance calculated, and a negative one means that the step gives out energy. Single points in PySCF, in a triple-zeta basis with diffuse functions (quadruple zeta for CCSD(T)), on ωB97X-D3(BJ) structures, with a shared spin–orbit shift and, unless the value is vertical, zero-point energy. A member may never have been made. Each ion has the lowest form that any start reached. Other isomers weren't searched for, and may lie lower. Thresholds of attachment aren't checked against measurements."], "members": [{"member": "e⁻ + GeH2 → GeH + H⁻", "ωB97M-V": 2.14, "PBE0-D3(BJ)": 2.23, "r²SCAN-D4": 2.17, "B2GP-PLYP-D3(BJ)": 2.33, "CCSD(T)": 2.2}, {"member": "e⁻ + GeH2Br → GeHBr + H⁻", "ωB97M-V": 1.1, "PBE0-D3(BJ)": 1.33, "r²SCAN-D4": 1.36, "B2GP-PLYP-D3(BJ)": 1.36, "CCSD(T)": 1.2}, {"member": "e⁻ + GeH2Br2 → GeHBr2 + H⁻", "ωB97M-V": 2.54, "PBE0-D3(BJ)": 2.6, "r²SCAN-D4": 2.49, "B2GP-PLYP-D3(BJ)": 2.75, "CCSD(T)": 2.67}], "agreement": {"margin": 0.05, "all methods": {"on_each_member's_sign": {"agree": 3, "disagree": 0}, "on_each_pair's_order": {"agree": 3, "disagree": 0}}, "PBE0-D3(BJ) against ωB97M-V": {"on_each_member's_sign": {"agree": 3, "disagree": 0}, "on_each_pair's_order": {"agree": 3, "disagree": 0}, "mean_difference": 0.127, "mean_absolute_difference_as_percent_of_the_mean_size": 6.6, "mean_absolute_difference_in_changes_between_members_as_percent_of_their_mean_size": 11.8}, "r²SCAN-D4 against ωB97M-V": {"on_each_member's_sign": {"agree": 3, "disagree": 0}, "on_each_pair's_order": {"agree": 3, "disagree": 0}, "mean_difference": 0.08, "mean_absolute_difference_as_percent_of_the_mean_size": 5.9, "mean_absolute_difference_in_changes_between_members_as_percent_of_their_mean_size": 21.5}, "B2GP-PLYP-D3(BJ) against ωB97M-V": {"on_each_member's_sign": {"agree": 3, "disagree": 0}, "on_each_pair's_order": {"agree": 3, "disagree": 0}, "mean_difference": 0.22, "mean_absolute_difference_as_percent_of_the_mean_size": 11.4, "mean_absolute_difference_in_changes_between_members_as_percent_of_their_mean_size": 4.9}, "CCSD(T) against ωB97M-V": {"on_each_member's_sign": {"agree": 3, "disagree": 0}, "on_each_pair's_order": {"agree": 3, "disagree": 0}, "mean_difference": 0.0967, "mean_absolute_difference_as_percent_of_the_mean_size": 5.0, "mean_absolute_difference_in_changes_between_members_as_percent_of_their_mean_size": 4.9}}}, {"quantity": "the threshold at 0 K of dissociative ionisation, in eV", "methods_and_checks": ["A threshold is the least energy that an electron has to bring for the parts at rest, with no barrier or resonance calculated, and a negative one means that the step gives out energy. Single points in PySCF, in a triple-zeta basis with diffuse functions (quadruple zeta for CCSD(T)), on ωB97X-D3(BJ) structures, with a shared spin–orbit shift and, unless the value is vertical, zero-point energy. A member may never have been made. Each ion has the lowest form that any start reached. Other isomers weren't searched for, and may lie lower. The check that follows covers only the members that are marked as within it. On 16 measured thresholds of dissociative ionisation (of halomethanes, three hydrides and three carbonyls), ωB97M-V is off by a mean of 0.25 eV (2.1%), which passes the limit of 3% that was set beforehand, as do its trends."], "members": [{"member": "e⁻ + GeH2 → GeH⁺ + H + 2 e⁻", "ωB97M-V": 10.58, "PBE0-D3(BJ)": 10.65, "r²SCAN-D4": 10.84, "B2GP-PLYP-D3(BJ)": 10.57, "CCSD(T)": 10.69}, {"member": "e⁻ + GeH2Br → GeHBr⁺ + H + 2 e⁻", "ωB97M-V": 11.05, "PBE0-D3(BJ)": 11.02, "r²SCAN-D4": 11.11, "B2GP-PLYP-D3(BJ)": 11.0, "CCSD(T)": 11.17}, {"member": "e⁻ + GeH2Br2 → GeHBr2⁺ + H + 2 e⁻", "ωB97M-V": 11.24, "PBE0-D3(BJ)": 11.14, "r²SCAN-D4": 11.2, "B2GP-PLYP-D3(BJ)": 11.15, "CCSD(T)": 11.3}], "agreement": {"margin": 0.05, "all methods": {"on_each_member's_sign": {"agree": 3, "disagree": 0}, "on_each_pair's_order": {"agree": 3, "disagree": 0}}, "PBE0-D3(BJ) against ωB97M-V": {"on_each_member's_sign": {"agree": 3, "disagree": 0}, "on_each_pair's_order": {"agree": 3, "disagree": 0}, "mean_difference": -0.02, "mean_absolute_difference_as_percent_of_the_mean_size": 0.6, "mean_absolute_difference_in_changes_between_members_as_percent_of_their_mean_size": 25.8}, "r²SCAN-D4 against ωB97M-V": {"on_each_member's_sign": {"agree": 3, "disagree": 0}, "on_each_pair's_order": {"agree": 3, "disagree": 0}, "mean_difference": 0.0933, "mean_absolute_difference_as_percent_of_the_mean_size": 1.1, "mean_absolute_difference_in_changes_between_members_as_percent_of_their_mean_size": 45.5}, "B2GP-PLYP-D3(BJ) against ωB97M-V": {"on_each_member's_sign": {"agree": 3, "disagree": 0}, "on_each_pair's_order": {"agree": 3, "disagree": 0}, "mean_difference": -0.05, "mean_absolute_difference_as_percent_of_the_mean_size": 0.5, "mean_absolute_difference_in_changes_between_members_as_percent_of_their_mean_size": 12.1}, "CCSD(T) against ωB97M-V": {"on_each_member's_sign": {"agree": 3, "disagree": 0}, "on_each_pair's_order": {"agree": 3, "disagree": 0}, "mean_difference": 0.0967, "mean_absolute_difference_as_percent_of_the_mean_size": 0.9, "mean_absolute_difference_in_changes_between_members_as_percent_of_their_mean_size": 9.1}}}, {"quantity": "the threshold at 0 K of dissociative attachment, with the electron on what remains, in eV", "methods_and_checks": ["A threshold is the least energy that an electron has to bring for the parts at rest, with no barrier or resonance calculated, and a negative one means that the step gives out energy. Single points in PySCF, in a triple-zeta basis with diffuse functions (quadruple zeta for CCSD(T)), on ωB97X-D3(BJ) structures, with a shared spin–orbit shift and, unless the value is vertical, zero-point energy. A member may never have been made. Each ion has the lowest form that any start reached. Other isomers weren't searched for, and may lie lower. Thresholds of attachment aren't checked against measurements."], "members": [{"member": "e⁻ + GeH2 → GeH⁻ + H", "ωB97M-V": 1.84, "PBE0-D3(BJ)": 1.59, "r²SCAN-D4": 1.5, "B2GP-PLYP-D3(BJ)": 1.76, "CCSD(T)": 1.77}, {"member": "e⁻ + GeH2Br → GeHBr⁻ + H", "ωB97M-V": 0.5, "PBE0-D3(BJ)": 0.48, "r²SCAN-D4": 0.52, "B2GP-PLYP-D3(BJ)": 0.52, "CCSD(T)": 0.52}, {"member": "e⁻ + GeH2Br2 → GeHBr2⁻ + H", "ωB97M-V": 0.15, "PBE0-D3(BJ)": 0.15, "r²SCAN-D4": 0.17, "B2GP-PLYP-D3(BJ)": 0.19, "CCSD(T)": 0.24}], "agreement": {"margin": 0.05, "all methods": {"on_each_member's_sign": {"agree": 3, "disagree": 0}, "on_each_pair's_order": {"agree": 3, "disagree": 0}}, "PBE0-D3(BJ) against ωB97M-V": {"on_each_member's_sign": {"agree": 3, "disagree": 0}, "on_each_pair's_order": {"agree": 3, "disagree": 0}, "mean_difference": -0.09, "mean_absolute_difference_as_percent_of_the_mean_size": 10.8, "mean_absolute_difference_in_changes_between_members_as_percent_of_their_mean_size": 14.8}, "r²SCAN-D4 against ωB97M-V": {"on_each_member's_sign": {"agree": 3, "disagree": 0}, "on_each_pair's_order": {"agree": 3, "disagree": 0}, "mean_difference": -0.1, "mean_absolute_difference_as_percent_of_the_mean_size": 15.3, "mean_absolute_difference_in_changes_between_members_as_percent_of_their_mean_size": 21.3}, "B2GP-PLYP-D3(BJ) against ωB97M-V": {"on_each_member's_sign": {"agree": 3, "disagree": 0}, "on_each_pair's_order": {"agree": 3, "disagree": 0}, "mean_difference": -0.00667, "mean_absolute_difference_as_percent_of_the_mean_size": 5.6, "mean_absolute_difference_in_changes_between_members_as_percent_of_their_mean_size": 7.1}, "CCSD(T) against ωB97M-V": {"on_each_member's_sign": {"agree": 3, "disagree": 0}, "on_each_pair's_order": {"agree": 3, "disagree": 0}, "mean_difference": 0.0133, "mean_absolute_difference_as_percent_of_the_mean_size": 7.2, "mean_absolute_difference_in_changes_between_members_as_percent_of_their_mean_size": 9.5}}}]}